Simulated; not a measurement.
{"formula": "CaMg6", "space_group": "Pnma", "property": "electric field gradients and quadrupole couplings", "method": {"name": "r²SCAN", "program": "dft", "known_error": "In our tests on 74 crystals, 83 quadrupole couplings of various elements lay typically 10% from the measured ones, and within 25% four times in five, though small ones can be far off."}, "notes": ["The gradients are for atoms at rest. Vzz is the tensor's principal value of largest size. A coupling is the size of eQVzz/h, for the isotope's tabulated quadrupole moment Q (Stone, IAEA, INDC(NDS)-0833, 2021). A site's number counts its element's sites in the structure's order."], "caution": "Some of these results are doubtful; see the notes after them.", "structure": {"cell": {"a": 9.699, "b": 5.965, "c": 12.361}, "sites": [["Ca", "4c", 0.2469, 0.25, 0.0662], ["Mg", "4c", 0.0944, 0.25, 0.5177], ["Mg", "4c", 0.191, 0.25, 0.7517], ["Mg", "4c", 0.3559, 0.25, 0.3543], ["Mg", "4c", 0.4446, 0.25, 0.5884], ["Mg", "8d", 0.0621, 0.0072, 0.308]], "relaxed_in": "r²SCAN", "starting_structure": "a calculated one from the Alexandria database"}, "values": {"sites": {"Ca": {"Vzz_1e21_V_per_m2": 0.23, "asymmetry": 0.58, "isotope": "43Ca", "quadrupole_coupling_size_MHz": 0.227, "highest_NQR_line_MHz": 0.047}, "Mg1": {"Vzz_1e21_V_per_m2": -0.75, "asymmetry": 0.39, "Vzz_axis": "along c", "isotope": "25Mg", "quadrupole_coupling_size_MHz": 3.62, "highest_NQR_line_MHz": 1.06}, "Mg2": {"Vzz_1e21_V_per_m2": -0.66, "asymmetry": 0.17, "Vzz_axis": "at 32° to its shortest bond (to Mg)", "isotope": "25Mg", "quadrupole_coupling_size_MHz": 3.16, "highest_NQR_line_MHz": 0.942}, "Mg3": {"Vzz_1e21_V_per_m2": -0.32, "asymmetry": 0.58, "Vzz_axis": "at 48° to its shortest bond (to Mg)", "isotope": "25Mg", "quadrupole_coupling_size_MHz": 1.52, "highest_NQR_line_MHz": 0.431}, "Mg4": {"Vzz_1e21_V_per_m2": -0.87, "asymmetry": 0.77, "Vzz_axis": "towards a neighbouring Mg", "isotope": "25Mg", "quadrupole_coupling_size_MHz": 4.21, "highest_NQR_line_MHz": 1.16}, "Mg5": {"Vzz_1e21_V_per_m2": -0.44, "asymmetry": 0.81, "Vzz_axis": "at 27° to its shortest bond (to Mg)", "isotope": "25Mg", "quadrupole_coupling_size_MHz": 2.1, "highest_NQR_line_MHz": 0.573}}}, "ground_state": {"method": "r²SCAN", "program": "dft", "energy_above_hull_meV_per_atom": 33, "magnetic_order": "none"}, "notes_on_the_results": {"notes": ["At Mg2, a coarser mesh of k-points changes the gradient by 5%.", "At Mg5, a coarser mesh of k-points changes the gradient by 7%.", "At Ca, a coarser mesh of k-points may change the gradient by up to a quarter, or by 0.04 × 10²¹ V/m² where it is small.", "Where the asymmetry is near 1, Vzz's sign and axis say little."]}, "run_times": {"this_property": ["r²SCAN single point with electric field gradients, 2 runs (28 atoms): 16 s (90 k-points) and 28 s (144 k-points) on 16 vCPUs (Intel Xeon)."]}}